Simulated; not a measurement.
{"formula": "Cs3LaNd2Se6", "space_group": "C2/m", "property": "relaxed structure and formation energy", "method": {"name": "r²SCAN+rVV10", "program": "our DFT code"}, "notes": ["A learned potential took the relaxation's first steps, and DFT finished it. No distortion of lower symmetry was looked for, except any that an order of spins or orbitals brings, so the crystal may be unstable against one.", "The hull is built from a list of measured and predicted phases of these elements, in the same method. Most of those were relaxed by a learned potential and then loosely by DFT, which in a few left the potential's cell as it was.", "A label such as Cs1 counts that element's sites, in the structure's order.", "The formation energy is relative to bcc Cs, double hcp La, double hcp Nd and trigonal Se.", "Our list of phases has no other structure of this formula, so none was compared.", "Nd is calculated as trivalent, with its 4f electrons held in the core, so their moment and levels are left out. Its PAW file is pslibrary's, regenerated with an added f projector that was set by agreement with VASP.", "Holding 4f in the core leaves false steps in formation energy from one lanthanide to the next. The energy above the hull mostly cancels these steps. A frozen 4f shell overstates the lanthanides' contraction. In our r²SCAN tests against measured cells, insulators' volumes were typically 2% too large with Pr or Nd and 1 to 2% too small with Dy to Tm, against 0.5% too large with Y, La or Lu.", "The gap in r²SCAN+rVV10 is usually too narrow, but the 4f levels that are left out, above all Pr's and Tb's, can really lie inside a wide gap, and make the real one narrower still."], "values": {"formation_energy_eV_per_atom": -2.051, "energy_above_hull_meV_per_atom": 2, "band_gap_eV": 2.22, "gap_is_direct": false, "least_direct_gap_eV": 2.48, "density_g_per_cm3": 5.19, "volume_Å3_per_atom": 34.68, "magnetic_order_without_4f_moments": "none", "dimensions_of_bonding": 3, "is_polar": false, "nearest_neighbours_Å": {"Nd–Se": 2.98, "La–Se": 3.02, "Cs–Se": 3.58}, "neighbours": {"Cs1": "6 Se (2 at 3.58 and 4 at 3.61 Å)", "Cs2": "6 Se (2 at 3.58 and 4 at 3.61 Å)", "La": "6 Se at 3.02 Å [LaSe₆ octahedron, angles 86 to 94°]", "Nd": "6 Se (4 at 2.98 and 2 at 2.99 Å) [NdSe₆ octahedron, angles 85 to 94°]", "Se1": "2 Nd at 2.98 Å, 1 La at 3.02 Å and 3 Cs (1 at 3.58 and 2 at 3.61 Å)", "Se2": "2 Nd at 2.98 and 2.99 Å, 1 La at 3.02 Å and 3 Cs (1 at 3.58 and 2 at 3.61 Å)"}, "lowest_mixture_of_other_formulas": [{"formula": "CsNdSe2", "space_group": "P6_3/mmc", "share_of_atoms": 0.667, "formation_energy_eV_per_atom": -2.032, "structure_is_by_analogy": true}, {"formula": "CsLaSe2", "space_group": "R-3m", "share_of_atoms": 0.333, "formation_energy_eV_per_atom": -2.095, "structure_is_by_analogy": true}], "energy_above_that_mixture_meV_per_atom": 2}, "structure": {"cell": {"a": 7.594, "b": 13.153, "c": 8.71, "beta": 106.9}, "sites": [["Cs", "2a", 0, 0, 0], ["Cs", "4g", 0, 0.334, 0], ["La", "2d", 0, 0.5, 0.5], ["Nd", "4h", 0, 0.1667, 0.5], ["Se", "4i", 0.2267, 0, 0.6924], ["Se", "8j", 0.233, 0.3313, 0.6928]], "relaxed_in": "r²SCAN+rVV10", "before_relaxation": {"source": "a calculated one from the Alexandria database", "space_group": "C2/m", "cell": {"a": 7.682, "b": 13.304, "c": 8.785, "beta": 106.94}, "sites": [["Cs", "2a", 0, 0, 0], ["Cs", "4g", 0, 0.3335, 0], ["La", "2d", 0, 0.5, 0.5], ["Nd", "4h", 0, 0.1667, 0.5], ["Se", "4i", 0.2267, 0, 0.6906], ["Se", "8j", 0.232, 0.3315, 0.6907]]}}, "notes_on_the_results": {"notes": ["Through its 6 Se, La shares edges with 6 Nd. Through its 6 Se, Nd shares edges with 3 La and 3 Nd. That count leaves out Cs.", "No moments survive from a start with parallel spins.", "The band gap is indirect, from Γ to the zone-boundary point k = (0, 1, 0). The least direct gap lies at a point near k = (0.49, 0.34, −0.49). Here k is in the reciprocal axes of the conventional cell."], "on_the_method": {"known_error": "On compounds with a large volume per atom in our tests, it missed measured formation enthalpies by 0.06 eV per atom and volumes by 1.7% on average. Its competing phases and elements may have used any of our builds. Put on one zero, their energies agreed within 0.13 meV per atom in nine of ten, but about one magnetic run in fifty ended in another state."}}, "run_times": {"relaxation_and_ground_state": ["The learned potential PET-OMat, first guess at the structure, which DFT may not use (12 atoms): 14 s on 4 vCPUs (Intel Xeon).", "Our DFT code, r²SCAN+rVV10 single point (12 atoms, 3×3×3 k-mesh, spin-polarised): 18 s on 4 vCPUs (Intel Xeon).", "Our DFT code, r²SCAN+rVV10 single point (12 atoms, 100 k-points): 12 s on 16 vCPUs (Intel Xeon).", "Our DFT code, r²SCAN+rVV10 relaxation (12 atoms, 3×3×3 k-mesh, 5 steps): 14 s on 16 vCPUs (Intel Xeon).", "Our DFT code, r²SCAN+rVV10 single point with band energies, 3 runs (12 atoms, 3×3×3 k-mesh): from 9 s (bands at 73 k-points) to 15 s (bands at 33 k-points) on 16 vCPUs, summing to 33 s.", "Together these used 18 vCPU-minutes."]}}